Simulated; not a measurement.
{"formula": "Dy2Zn(SO4)2(TeO3)2", "space_group": "P-1", "property": "band gap under pressure", "method": {"name": "r²SCAN, from cells of slightly less and more volume with the shape and atoms relaxed, at 0 K", "program": "our DFT code", "known_error": "In our tests of r²SCAN on nine mostly stiff crystals without moments, the gap's dE/d ln V was on average 1.0 eV from the measured one and its dE/dP 7 meV per GPa, though a soft crystal's error per GPa can be many times that; none of those tests used our PAW files with 4f in the core."}, "notes": ["With 4f held in the core, the band edges are those of the other electrons, and the real crystal may have a 4f level between them.", "The slopes leave out spin–orbit coupling, which can change them.", "The remaining notes are on the crystal's structure and ground state.", "Dy is calculated as trivalent, with its 4f electrons held in the core, so their moment and levels are left out. Its PAW file is pslibrary's, regenerated with an added f projector that was set by agreement with VASP.", "The gap in r²SCAN is usually too narrow, but the 4f levels that are left out, above all Pr's and Tb's, can really lie inside a wide gap, and make the real one narrower still.", "The ground state's values with spin–orbit coupling are our DFT code's without it, plus the changes that VASP finds in r²SCAN, since our DFT code can't add it with our PAW files that hold 4f electrons in the core."], "caution": "Some of these results are doubtful; see the notes after them.", "structure": {"cell": {"a": 5.246, "b": 7.798, "c": 8.077, "alpha": 64.27, "beta": 73.23, "gamma": 85.52}, "sites": [["Dy", "2i", 0.0782, 0.2515, 0.5175], ["Zn", "1a", 0, 0, 0], ["Te", "2i", 0.4843, 0.7264, 0.1616], ["S", "2i", 0.2394, 0.7534, 0.7491], ["O", "2i", 0.1079, 0.5911, 0.7524], ["O", "2i", 0.1323, 0.7705, 0.9302], ["O", "2i", 0.1784, 0.924, 0.587], ["O", "2i", 0.2491, 0.5601, 0.395], ["O", "2i", 0.2489, 0.9231, 0.1676], ["O", "2i", 0.2789, 0.1937, 0.7473], ["O", "2i", 0.4708, 0.2675, 0.2861]], "relaxed_in": "r²SCAN", "starting_structure": "a calculated one from the Materials Project"}, "values": {"gap_slope_with_pressure_meV_per_GPa": null, "gap_slope_with_log_volume_eV": null, "least_direct_gap_slope_with_log_volume_eV": -0.22, "hydrostatic_bulk_modulus_GPa": 49.8}, "ground_state": {"method": "r²SCAN", "program": "our DFT code", "energy_above_hull_meV_per_atom": 0, "band_gap_eV": 4.59, "band_gap_with_spin_orbit_eV": 4.54, "magnetic_order_without_4f_moments": "none"}, "notes_on_the_results": {"notes": ["With 2% less and more volume (steps of 0.02 in ln V), and the shape and atoms relaxed, the pressure changes by +1.10 and −0.89 GPa, which is a bulk modulus of 49.8 GPa. Each 1% of volume changes a by 0.34%, b by 0.22% and c by 0.31%, and the angles too.", "The r²SCAN gap changes by −5 meV when squeezed and by +23 meV when stretched. Those make no single slope. The squeezed side alone gives a dE/d ln V of 0.24 eV and the stretched side 1.14, and neither counts as a result.", "The least direct gap changes by +5 meV when squeezed and by −4 meV when stretched, so its dE/d ln V is −0.22 eV and its dE/dP is 4.5 meV per GPa.", "A slope of under 1 eV in the volume is within the method's error, so even its sign is unsure."]}, "run_times": {"this_property": ["Our DFT code, r²SCAN relaxation in a fixed cell, 11 runs (21 atoms, 140 k-points): from 27 s (3 steps) to 57 s (6 steps) on 16 vCPUs (AMD EPYC), summing to 7.7 min.", "Our DFT code, r²SCAN single point with band energies, 3 runs (21 atoms, 45 k-points, bands at 67 k-points): 11 to 12 s each on 16 vCPUs (AMD EPYC), summing to 35 s.", "Together these used 2.2 vCPU-hours."]}}